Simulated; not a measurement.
{"material": "amorphous Hf₀.₈Al₀.₂O₁.₉ on 3C-SiC", "family": "amorphous insulators on silicon, germanium and other cubic channels", "design": {"channel": "3C-SiC", "host": "Hf", "guest": "Al", "share": 0.2, "nitrogen": 0}, "what": "one periodic stack of partly crystallised Hf₀.₈Al₀.₂O₁.₉ and 3C-SiC(001), with two interfaces", "formula": "Al6Hf24C60O77Si70", "method": "A stack is periodic, with two abrupt interfaces on 3C-SiC(001), and has no native oxide, interlayer, hydrogen or fixed charge. Both of the channel's faces end in Si. The insulator has just enough extra anions to take the electrons of the faces' cut bonds. The insulator was melted and quenched between the faces by the learned potential PET-MAD, with every mass set to 25 u, under restraints that keep the channel whole, its back bonds free of anions, the anions apart and the film unpolarised. Then r²SCAN relaxed it for up to about eight steps at one k-point, with the channel's inner planes held, and lined up the two sides by the potentials at their atoms. The insulator's edges are medians over 6 cells of the glass alone, which PET-MAD quenched and r²SCAN relaxed. They are from PBE0 with 1/ε∞ of exact exchange, in one snapshot of PET-MAD's zero-point and 300 K vibrations. The channel's edges are HSE06's at r²SCAN's lattice, with the valence edge raised as spin–orbit coupling raises r²SCAN's. The code is our DFT code, but for the channel's lattice and spin–orbit shift and the glass's ε∞, which are VASP's.", "check_against_measurements": {"summary": "This method failed its check, against internal photoemission from one group on 12 channels and photoemission from seven groups on silicon. Between channels, a change in the insulator's conduction edge over the channel's valence edge was 0.68 eV off (root mean square), where 0.5 was allowed and predicting no change gives 0.70. A change of insulator was 0.69 eV off for electrons, against 0.64, and 0.87 for holes, against 0.92. Without silica, both were about twice as far off as predicting no change. Against internal photoemission, the conduction edges of insulators other than silica lay 0.5 eV too low on silicon, on average, and 0.5 eV too high on germanium. Barriers for holes were 0.7 eV too high on average, and Al₂O₃'s and HfO₂'s on silicon 0.9 to 2.3 eV too high. Nine of the alloy channels weren't compared, SiGe among them. The channel's gap, which the barrier for electrons subtracts, is unchecked, as are the density, the permittivity and the bonds.", "properties": {}}, "caveats": ["The potential feels no long-range field, and it sets where the ions near the interface end up, and so the interface's dipole. Melting eight pairs again in r²SCAN moved their mean barriers by up to 0.7 eV, and the standard errors leave that out.", "A stack has a gap if r²SCAN gives it over 0.3 eV at its one k-point. The others are averaged in, and the mean is unsound if they are the majority.", "By our own rule, a cell is partly crystallised if its cations' strongest Bragg peak is over half a perfect crystal's. Glassy ones have 0.15 to 0.4 of it, and some lie between.", "The hybrid's gaps of these glasses can miss those of real films by about 2 eV either way. Silica's is 9.9 eV against a measured 8.9 (Afanas'ev and Stesmans, 2000)."], "this_stack": {"electron_barrier_ev": 2.601, "hole_barrier_ev": 1.568, "r2scan_gap_at_one_k_point_ev": 2.515}, "mean_of_all_stacks": {"electron_barrier_ev": 2.66, "hole_barrier_ev": 1.508, "percent_with_a_gap": 100.0}, "partly_crystallised": true, "strongest_bragg_peak_of_the_cations": 0.51, "mean_atom_of_the_channel_faces": {"bonds_to_insulator_anions": 2.05, "bonds_to_insulator_cations": 0.0, "bonds_along_the_face": 0.0, "share_with_under_four_bonds": 0.0}, "largest_force_left_ev_angstrom": 0.063, "quench_ps": 13.8, "structure_from_learned_potential": {"lattice_angstrom": [[8.708, 4.354, 0.0], [-4.354, 8.708, 0.0], [0.0, 0.0, 28.667]], "sites_fractional": [["Si", 0.9608, 0.0047, 0.4619], ["Si", 0.3212, 0.1046, 0.457], ["Si", 0.2262, 0.4113, 0.4613], ["Si", 0.5159, 0.5069, 0.4531], ["Si", 0.4021, 0.8004, 0.4526], ["Si", 0.6811, 0.8953, 0.4524], ["Si", 0.5961, 0.1988, 0.4506], ["Si", 0.8697, 0.2992, 0.4555], ["Si", 0.8005, 0.5987, 0.4549], ["Si", 0.0969, 0.7249, 0.4682], ["C", 0.252, 0.2543, 0.4219], ["C", 0.3509, 0.9532, 0.4173], ["C", 0.4544, 0.6511, 0.4162], ["C", 0.5505, 0.3529, 0.4159], ["C", 0.6442, 0.0474, 0.415], ["C", 0.7479, 0.7488, 0.4174], ["C", 0.8453, 0.4506, 0.4167], ["C", 0.9414, 0.1522, 0.4202], ["C", 0.0444, 0.8604, 0.4237], ["C", 0.1495, 0.5555, 0.4249], ["Si", 0.0982, 0.2012, 0.3824], ["Si", 0.1959, 0.9032, 0.3818], ["Si", 0.2976, 0.6009, 0.3813], ["Si", 0.3985, 0.3018, 0.3795], ["Si", 0.4967, 0.9991, 0.3778], ["Si", 0.6012, 0.6998, 0.3782], ["Si", 0.6999, 0.4012, 0.378], ["Si", 0.7978, 0.099, 0.3789], ["Si", 0.9006, 0.8015, 0.3811], ["Si", 0.0025, 0.5004, 0.3823], ["C", 0.15, 0.05, 0.3417], ["C", 0.45, 0.15, 0.3417], ["C", 0.35, 0.45, 0.3417], ["C", 0.65, 0.55, 0.3417], ["C", 0.55, 0.85, 0.3417], ["C", 0.85, 0.95, 0.3417], ["C", 0.75, 0.25, 0.3417], ["C", 0.05, 0.35, 0.3417], ["C", 0.95, 0.65, 0.3417], ["C", 0.25, 0.75, 0.3417], ["Si", 0.0, 0.0, 0.3038], ["Si", 0.3, 0.1, 0.3038], ["Si", 0.2, 0.4, 0.3038], ["Si", 0.5, 0.5, 0.3038], ["Si", 0.4, 0.8, 0.3038], ["Si", 0.7, 0.9, 0.3038], ["Si", 0.6, 0.2, 0.3038], ["Si", 0.9, 0.3, 0.3038], ["Si", 0.8, 0.6, 0.3038], ["Si", 0.1, 0.7, 0.3038], ["C", 0.25, 0.25, 0.2658], ["C", 0.35, 0.95, 0.2658], ["C", 0.45, 0.65, 0.2658], ["C", 0.55, 0.35, 0.2658], ["C", 0.65, 0.05, 0.2658], ["C", 0.75, 0.75, 0.2658], ["C", 0.85, 0.45, 0.2658], ["C", 0.95, 0.15, 0.2658], ["C", 0.05, 0.85, 0.2658], ["C", 0.15, 0.55, 0.2658], ["Si", 0.1, 0.2, 0.2278], ["Si", 0.2, 0.9, 0.2278], ["Si", 0.3, 0.6, 0.2278], ["Si", 0.4, 0.3, 0.2278], ["Si", 0.5, 1.0, 0.2278], ["Si", 0.6, 0.7, 0.2278], ["Si", 0.7, 0.4, 0.2278], ["Si", 0.8, 0.1, 0.2278], ["Si", 0.9, 0.8, 0.2278], ["Si", 1.0, 0.5, 0.2278], ["C", 0.15, 0.05, 0.1899], ["C", 0.45, 0.15, 0.1899], ["C", 0.35, 0.45, 0.1899], ["C", 0.65, 0.55, 0.1899], ["C", 0.55, 0.85, 0.1899], ["C", 0.85, 0.95, 0.1899], ["C", 0.75, 0.25, 0.1899], ["C", 0.05, 0.35, 0.1899], ["C", 0.95, 0.65, 0.1899], ["C", 0.25, 0.75, 0.1899], ["Si", 0.0, 0.0, 0.1519], ["Si", 0.3, 0.1, 0.1519], ["Si", 0.2, 0.4, 0.1519], ["Si", 0.5, 0.5, 0.1519], ["Si", 0.4, 0.8, 0.1519], ["Si", 0.7, 0.9, 0.1519], ["Si", 0.6, 0.2, 0.1519], ["Si", 0.9, 0.3, 0.1519], ["Si", 0.8, 0.6, 0.1519], ["Si", 0.1, 0.7, 0.1519], ["C", 0.25, 0.25, 0.1139], ["C", 0.35, 0.95, 0.1139], ["C", 0.45, 0.65, 0.1139], ["C", 0.55, 0.35, 0.1139], ["C", 0.65, 0.05, 0.1139], ["C", 0.75, 0.75, 0.1139], ["C", 0.85, 0.45, 0.1139], ["C", 0.95, 0.15, 0.1139], ["C", 0.05, 0.85, 0.1139], ["C", 0.15, 0.55, 0.1139], ["Si", 0.0993, 0.1979, 0.077], ["Si", 0.1955, 0.8973, 0.0747], ["Si", 0.2987, 0.5999, 0.0761], ["Si", 0.4046, 0.2981, 0.0759], ["Si", 0.501, 0.9988, 0.077], ["Si", 0.5996, 0.6984, 0.077], ["Si", 0.6948, 0.3985, 0.0747], ["Si", 0.7969, 0.1007, 0.0761], ["Si", 0.9054, 0.7981, 0.0753], ["Si", 0.0015, 0.5003, 0.0762], ["C", 0.146, 0.049, 0.0364], ["C", 0.453, 0.1448, 0.0372], ["C", 0.353, 0.4485, 0.0393], ["C", 0.6472, 0.5508, 0.0375], ["C", 0.5495, 0.8484, 0.0398], ["C", 0.8512, 0.95, 0.04], ["C", 0.7397, 0.2479, 0.0343], ["C", 0.0486, 0.3471, 0.0398], ["C", 0.9572, 0.6473, 0.0347], ["C", 0.2439, 0.7479, 0.0353], ["Si", 0.9854, 0.0235, 0.0003], ["Si", 0.3011, 0.0962, 0.0018], ["Si", 0.2068, 0.3794, 0.0052], ["Si", 0.4906, 0.5224, 0.9996], ["Si", 0.3971, 0.8085, 0.0024], ["Si", 0.7069, 0.8811, 0.0049], ["Si", 0.5984, 0.1638, 0.9934], ["Si", 0.8943, 0.3104, 0.0025], ["Si", 0.8003, 0.597, 0.0016], ["Si", 0.1129, 0.6662, 0.9919], ["O", 0.1403, 0.1725, 0.7043], ["O", 0.983, 0.9261, 0.9559], ["O", 0.8867, 0.9107, 0.7671], ["O", 0.5924, 0.3104, 0.8589], ["Hf", 0.9123, 0.7855, 0.7026], ["Al", 0.3966, 0.3748, 0.7579], ["O", 0.3102, 0.5314, 0.6479], ["Hf", 0.2046, 0.3432, 0.669], ["Hf", 0.2967, 0.6556, 0.715], ["O", 0.8422, 0.6331, 0.7431], ["O", 0.484, 0.9673, 0.8214], ["Hf", 0.467, 0.1302, 0.5924], ["O", 0.5282, 0.183, 0.9418], ["O", 0.2366, 0.7876, 0.6615], ["O", 0.7015, 0.5945, 0.6247], ["O", 0.7291, 0.239, 0.4809], ["O", 0.8003, 0.4419, 0.7961], ["O", 0.2839, 0.1707, 0.6319], ["O", 0.9347, 0.6462, 0.4868], ["O", 0.4642, 0.1591, 0.4827], ["Hf", 0.3593, 0.0177, 0.7668], ["O", 0.5145, 0.4245, 0.9566], ["O", 0.8493, 0.453, 0.9739], ["Hf", 0.6989, 0.9494, 0.797], ["O", 0.0699, 0.5811, 0.8237], ["O", 0.0217, 0.1283, 0.8741], ["O", 0.8326, 0.1859, 0.7026], ["O", 0.6298, 0.7421, 0.7981], ["O", 0.4298, 0.3371, 0.6942], ["O", 0.1665, 0.5072, 0.9718], ["O", 0.4481, 0.537, 0.7874], ["Al", 0.6938, 0.7744, 0.6231], ["O", 0.2106, 0.3737, 0.8783], ["O", 0.8062, 0.8439, 0.5804], ["Al", 0.7025, 0.2954, 0.8111], ["O", 0.5604, 0.095, 0.6529], ["O", 0.1764, 0.3797, 0.5152], ["O", 0.9447, 0.3538, 0.4994], ["O", 0.0665, 0.8227, 0.5196], ["O", 0.4597, 0.6016, 0.5806], ["Hf", 0.6499, 0.5564, 0.7575], ["O", 0.4894, 0.8165, 0.895], ["Hf", 0.5082, 0.0119, 0.8924], ["O", 0.2381, 0.765, 0.8539], ["O", 0.31, 0.953, 0.5807], ["O", 0.3316, 0.2216, 0.7848], ["O", 0.2706, 0.7488, 0.4825], ["O", 0.7099, 0.9964, 0.8706], ["O", 0.6663, 0.0126, 0.9725], ["O", 0.5038, 0.6302, 0.7024], ["O", 0.3649, 0.9732, 0.6993], ["O", 0.656, 0.5516, 0.4823], ["Hf", 0.8433, 0.057, 0.5657], ["O", 0.7227, 0.851, 0.68], ["O", 0.6635, 0.3228, 0.6314], ["Hf", 0.9952, 0.4878, 0.7628], ["O", 0.9938, 0.0728, 0.5145], ["O", 0.9537, 0.6946, 0.6426], ["Hf", 0.1839, 0.0066, 0.6561], ["O", 0.0253, 0.9561, 0.6978], ["Hf", 0.9084, 0.9804, 0.8939], ["Hf", 0.5266, 0.4879, 0.6438], ["O", 0.106, 0.7115, 0.9379], ["Al", 0.0114, 0.3548, 0.555], ["O", 0.4403, 0.3335, 0.5862], ["Al", 0.1462, 0.9764, 0.5442], ["Hf", 0.4338, 0.3432, 0.8975], ["O", 0.0478, 0.981, 0.5979], ["O", 0.1422, 0.3743, 0.6006], ["Hf", 0.3406, 0.7572, 0.603], ["O", 0.3541, 0.9543, 0.9728], ["O", 0.088, 0.6938, 0.7405], ["Hf", 0.8438, 0.4296, 0.6381], ["O", 0.92, 0.5073, 0.5754], ["O", 0.9012, 0.2444, 0.5913], ["O", 0.5849, 0.0212, 0.7404], ["O", 0.5422, 0.8492, 0.4819], ["O", 0.3871, 0.5565, 0.8796], ["O", 0.1566, 0.011, 0.7932], ["O", 0.5824, 0.3231, 0.7643], ["Hf", 0.6385, 0.2373, 0.6989], ["O", 0.2554, 0.2417, 0.9749], ["Hf", 0.9742, 0.7036, 0.5736], ["Hf", 0.299, 0.4682, 0.5651], ["O", 0.3476, 0.1452, 0.8783], ["Hf", 0.1723, 0.2093, 0.8381], ["Hf", 0.4402, 0.7192, 0.8345], ["O", 0.6443, 0.0814, 0.562], ["Hf", 0.9694, 0.1131, 0.746], ["O", 0.1831, 0.6495, 0.5721], ["O", 0.0002, 0.4242, 0.6883], ["O", 0.9405, 0.1718, 0.9742], ["O", 0.2376, 0.0592, 0.501], ["O", 0.3245, 0.7932, 0.7712], ["O", 0.7007, 0.448, 0.6984], ["Al", 0.5496, 0.9368, 0.6831], ["O", 0.3815, 0.466, 0.4859], ["O", 0.2313, 0.4611, 0.7365], ["O", 0.7515, 0.7419, 0.9751], ["O", 0.8107, 0.9455, 0.4845], ["Hf", 0.0984, 0.8024, 0.8034], ["O", 0.7893, 0.1425, 0.7968], ["O", 0.9589, 0.8365, 0.8529], ["Hf", 0.1798, 0.5853, 0.8854], ["O", 0.4413, 0.6686, 0.9758], ["O", 0.5218, 0.8361, 0.6289], ["O", 0.0408, 0.2863, 0.7859]]}, "structure_after_r2scan": {"lattice_angstrom": [[8.708, 4.354, 0.0], [-4.354, 8.708, 0.0], [0.0, 0.0, 28.667]], "sites_fractional": [["Si", 0.9644, 0.0034, 0.4609], ["Si", 0.3241, 0.1031, 0.4572], ["Si", 0.2282, 0.4123, 0.4596], ["Si", 0.5202, 0.5073, 0.4514], ["Si", 0.405, 0.8004, 0.4517], ["Si", 0.6843, 0.8958, 0.4517], ["Si", 0.5988, 0.2, 0.4494], ["Si", 0.875, 0.299, 0.4564], ["Si", 0.8032, 0.5993, 0.454], ["Si", 0.0994, 0.7235, 0.4673], ["C", 0.2531, 0.2533, 0.4218], ["C", 0.3527, 0.9532, 0.4168], ["C", 0.4564, 0.6511, 0.4153], ["C", 0.5522, 0.3533, 0.4147], ["C", 0.6463, 0.0477, 0.4144], ["C", 0.7498, 0.7488, 0.4167], ["C", 0.8491, 0.4499, 0.417], ["C", 0.9437, 0.1522, 0.42], ["C", 0.0466, 0.8601, 0.4233], ["C", 0.1518, 0.5547, 0.4237], ["Si", 0.0991, 0.201, 0.3825], ["Si", 0.1974, 0.9032, 0.3819], ["Si", 0.2991, 0.6008, 0.3811], ["Si", 0.3994, 0.3017, 0.3795], ["Si", 0.4982, 0.9995, 0.3778], ["Si", 0.6029, 0.7001, 0.378], ["Si", 0.7025, 0.4014, 0.3781], ["Si", 0.7994, 0.0995, 0.3791], ["Si", 0.9021, 0.8017, 0.3811], ["Si", 0.0042, 0.5001, 0.3822], ["C", 0.15, 0.05, 0.3417], ["C", 0.45, 0.15, 0.3417], ["C", 0.35, 0.45, 0.3417], ["C", 0.65, 0.55, 0.3417], ["C", 0.55, 0.85, 0.3417], ["C", 0.85, 0.95, 0.3417], ["C", 0.75, 0.25, 0.3417], ["C", 0.05, 0.35, 0.3417], ["C", 0.95, 0.65, 0.3417], ["C", 0.25, 0.75, 0.3417], ["Si", 0.0, 0.0, 0.3038], ["Si", 0.3, 0.1, 0.3038], ["Si", 0.2, 0.4, 0.3038], ["Si", 0.5, 0.5, 0.3038], ["Si", 0.4, 0.8, 0.3038], ["Si", 0.7, 0.9, 0.3038], ["Si", 0.6, 0.2, 0.3038], ["Si", 0.9, 0.3, 0.3038], ["Si", 0.8, 0.6, 0.3038], ["Si", 0.1, 0.7, 0.3038], ["C", 0.25, 0.25, 0.2658], ["C", 0.35, 0.95, 0.2658], ["C", 0.45, 0.65, 0.2658], ["C", 0.55, 0.35, 0.2658], ["C", 0.65, 0.05, 0.2658], ["C", 0.75, 0.75, 0.2658], ["C", 0.85, 0.45, 0.2658], ["C", 0.95, 0.15, 0.2658], ["C", 0.05, 0.85, 0.2658], ["C", 0.15, 0.55, 0.2658], ["Si", 0.1, 0.2, 0.2278], ["Si", 0.2, 0.9, 0.2278], ["Si", 0.3, 0.6, 0.2278], ["Si", 0.4, 0.3, 0.2278], ["Si", 0.5, 1.0, 0.2278], ["Si", 0.6, 0.7, 0.2278], ["Si", 0.7, 0.4, 0.2278], ["Si", 0.8, 0.1, 0.2278], ["Si", 0.9, 0.8, 0.2278], ["Si", 1.0, 0.5, 0.2278], ["C", 0.15, 0.05, 0.1899], ["C", 0.45, 0.15, 0.1899], ["C", 0.35, 0.45, 0.1899], ["C", 0.65, 0.55, 0.1899], ["C", 0.55, 0.85, 0.1899], ["C", 0.85, 0.95, 0.1899], ["C", 0.75, 0.25, 0.1899], ["C", 0.05, 0.35, 0.1899], ["C", 0.95, 0.65, 0.1899], ["C", 0.25, 0.75, 0.1899], ["Si", 0.0, 0.0, 0.1519], ["Si", 0.3, 0.1, 0.1519], ["Si", 0.2, 0.4, 0.1519], ["Si", 0.5, 0.5, 0.1519], ["Si", 0.4, 0.8, 0.1519], ["Si", 0.7, 0.9, 0.1519], ["Si", 0.6, 0.2, 0.1519], ["Si", 0.9, 0.3, 0.1519], ["Si", 0.8, 0.6, 0.1519], ["Si", 0.1, 0.7, 0.1519], ["C", 0.25, 0.25, 0.1139], ["C", 0.35, 0.95, 0.1139], ["C", 0.45, 0.65, 0.1139], ["C", 0.55, 0.35, 0.1139], ["C", 0.65, 0.05, 0.1139], ["C", 0.75, 0.75, 0.1139], ["C", 0.85, 0.45, 0.1139], ["C", 0.95, 0.15, 0.1139], ["C", 0.05, 0.85, 0.1139], ["C", 0.15, 0.55, 0.1139], ["Si", 0.0994, 0.1984, 0.0769], ["Si", 0.196, 0.8969, 0.0748], ["Si", 0.299, 0.5994, 0.0757], ["Si", 0.4047, 0.2984, 0.0756], ["Si", 0.5015, 0.9984, 0.0768], ["Si", 0.5998, 0.6984, 0.0769], ["Si", 0.6954, 0.3984, 0.0746], ["Si", 0.7974, 0.0998, 0.076], ["Si", 0.9057, 0.7977, 0.0749], ["Si", 0.0022, 0.5001, 0.0756], ["C", 0.1467, 0.0495, 0.0372], ["C", 0.4537, 0.1449, 0.0371], ["C", 0.3533, 0.4481, 0.0385], ["C", 0.6481, 0.551, 0.0376], ["C", 0.5503, 0.8481, 0.0395], ["C", 0.8508, 0.9496, 0.0395], ["C", 0.7413, 0.247, 0.0345], ["C", 0.0492, 0.3464, 0.0392], ["C", 0.9589, 0.6474, 0.0338], ["C", 0.2448, 0.7479, 0.0354], ["Si", 0.988, 0.022, 0.0012], ["Si", 0.3011, 0.0956, 0.002], ["Si", 0.2069, 0.3793, 0.0042], ["Si", 0.4924, 0.5232, 0.9995], ["Si", 0.3974, 0.8085, 0.0023], ["Si", 0.7069, 0.88, 0.0041], ["Si", 0.601, 0.1649, 0.9944], ["Si", 0.8952, 0.3085, 0.0019], ["Si", 0.8012, 0.5958, 0.0014], ["Si", 0.1167, 0.6682, 0.9906], ["O", 0.1701, 0.178, 0.7], ["O", 0.9978, 0.9227, 0.9574], ["O", 0.9197, 0.9162, 0.7657], ["O", 0.6257, 0.3126, 0.8601], ["Hf", 0.947, 0.7892, 0.7024], ["Al", 0.4239, 0.3776, 0.7578], ["O", 0.3404, 0.5423, 0.6508], ["Hf", 0.2418, 0.345, 0.6671], ["Hf", 0.3329, 0.6536, 0.7191], ["O", 0.8728, 0.6324, 0.741], ["O", 0.5195, 0.9698, 0.8226], ["Hf", 0.5332, 0.1701, 0.6018], ["O", 0.5403, 0.1907, 0.942], ["O", 0.2703, 0.7934, 0.6684], ["O", 0.7337, 0.5904, 0.6241], ["O", 0.7304, 0.2434, 0.4792], ["O", 0.8334, 0.4439, 0.7953], ["O", 0.3343, 0.1667, 0.6306], ["O", 0.9394, 0.6429, 0.4853], ["O", 0.4674, 0.1611, 0.4809], ["Hf", 0.3941, 0.0193, 0.7675], ["O", 0.5241, 0.4305, 0.9558], ["O", 0.8491, 0.4514, 0.9739], ["Hf", 0.7354, 0.9494, 0.7987], ["O", 0.0982, 0.5857, 0.8241], ["O", 0.0539, 0.13, 0.8742], ["O", 0.8708, 0.2014, 0.699], ["O", 0.6622, 0.7427, 0.7989], ["O", 0.4617, 0.3387, 0.6945], ["O", 0.1658, 0.5064, 0.9705], ["O", 0.4688, 0.5472, 0.7832], ["Al", 0.7178, 0.7707, 0.624], ["O", 0.2409, 0.3787, 0.876], ["O", 0.8283, 0.8406, 0.5811], ["Al", 0.7348, 0.3008, 0.8122], ["O", 0.6169, 0.0876, 0.6581], ["O", 0.1818, 0.3894, 0.5141], ["O", 0.9515, 0.3395, 0.5019], ["O", 0.0753, 0.815, 0.5205], ["O", 0.4828, 0.6085, 0.5791], ["Hf", 0.6814, 0.56, 0.7562], ["O", 0.5191, 0.8235, 0.8962], ["Hf", 0.5404, 0.0185, 0.893], ["O", 0.2664, 0.7705, 0.8543], ["O", 0.3047, 0.9295, 0.5836], ["O", 0.3629, 0.2236, 0.784], ["O", 0.273, 0.745, 0.4801], ["O", 0.7432, 0.0062, 0.8711], ["O", 0.6649, 0.0116, 0.9715], ["O", 0.5415, 0.635, 0.7021], ["O", 0.4012, 0.9855, 0.7001], ["O", 0.6587, 0.5518, 0.4808], ["Hf", 0.8697, 0.0518, 0.5677], ["O", 0.7547, 0.845, 0.6806], ["O", 0.6761, 0.3123, 0.6319], ["Hf", 0.0274, 0.4911, 0.7623], ["O", 0.0036, 0.0644, 0.5135], ["O", 0.9937, 0.7072, 0.6425], ["Hf", 0.2193, 0.0066, 0.6537], ["O", 0.0588, 0.9611, 0.6965], ["Hf", 0.9388, 0.9848, 0.8948], ["Hf", 0.5556, 0.493, 0.6429], ["O", 0.1248, 0.7149, 0.9364], ["Al", 0.0348, 0.3509, 0.5553], ["O", 0.4685, 0.3587, 0.5872], ["Al", 0.1606, 0.9669, 0.5451], ["Hf", 0.4599, 0.3475, 0.8956], ["O", 0.0632, 0.9938, 0.5985], ["O", 0.1775, 0.3668, 0.5988], ["Hf", 0.3624, 0.7503, 0.608], ["O", 0.3535, 0.954, 0.9735], ["O", 0.1199, 0.6963, 0.7422], ["Hf", 0.8744, 0.4115, 0.6404], ["O", 0.9489, 0.4997, 0.5787], ["O", 0.9251, 0.244, 0.5939], ["O", 0.6194, 0.017, 0.7429], ["O", 0.5453, 0.8486, 0.4803], ["O", 0.4168, 0.5613, 0.8769], ["O", 0.1866, 0.0159, 0.7923], ["O", 0.6105, 0.3331, 0.7666], ["Hf", 0.6717, 0.2348, 0.7044], ["O", 0.2554, 0.24, 0.9749], ["Hf", 0.9947, 0.6963, 0.5748], ["Hf", 0.322, 0.4752, 0.5605], ["O", 0.377, 0.1487, 0.8758], ["Hf", 0.2023, 0.2113, 0.837], ["Hf", 0.4709, 0.7273, 0.8353], ["O", 0.6713, 0.0856, 0.5619], ["Hf", 0.0037, 0.1181, 0.7432], ["O", 0.2048, 0.6457, 0.5738], ["O", 0.0338, 0.4296, 0.6865], ["O", 0.9407, 0.1686, 0.9734], ["O", 0.2461, 0.0524, 0.5016], ["O", 0.3576, 0.8015, 0.7724], ["O", 0.7308, 0.4428, 0.6972], ["Al", 0.5818, 0.9313, 0.6852], ["O", 0.3867, 0.4657, 0.4843], ["O", 0.2588, 0.4591, 0.7363], ["O", 0.7531, 0.7406, 0.9748], ["O", 0.8156, 0.943, 0.4829], ["Hf", 0.1269, 0.8086, 0.8037], ["O", 0.8155, 0.1487, 0.793], ["O", 0.9814, 0.8442, 0.8513], ["Hf", 0.2076, 0.59, 0.885], ["O", 0.4402, 0.6686, 0.9754], ["O", 0.5475, 0.8342, 0.631], ["O", 0.0726, 0.2877, 0.7844]]}, "definitions": "The barrier for holes is the channel's valence edge less the insulator's, and that for electrons is the insulator's conduction edge less the channel's. By our own rule, the glass's valence edge passes over one filled level for every 20 anions, which in oxides usually puts it 0.2 to 0.7 eV under the highest, and with nitrogen can put it further. Its conduction edge passes over up to as many empty levels that are spread over fewer than ten atoms.", "run_times": ["r²SCAN and HSE06 on the channel's crystal in our DFT code (8 atoms): 9 s on 16 vCPUs (AMD EPYC).", "melt, quench and vibrations of the glass with PET-MAD, 6 runs (116 atoms): 1,861 to 2,797 s each on 4 vCPUs (AMD EPYC).", "r²SCAN relaxation of the glass in our DFT code, 6 runs (116 atoms): 190 to 754 s each on 16 vCPUs (AMD EPYC, Intel Xeon).", "levels of the glass in our DFT code, once with HSE06 and twice with dielectric-dependent PBE0, 6 runs (116 atoms): 586 to 992 s each on 16 vCPUs (AMD EPYC, Intel Xeon).", "melt and quench of the insulator on the channel with PET-MAD, 10 runs (237 atoms): 567 to 1,120 s each on 16 vCPUs (AMD EPYC, Intel Xeon).", "r²SCAN relaxation of the stack in our DFT code, 10 runs (237 atoms): 98 to 261 s each on 16 vCPUs (AMD EPYC, Intel Xeon)."]}